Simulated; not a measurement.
{"formula": "Mg2CoRuP2", "space_group": "Ibam", "property": "altermagnetism and spin splitting", "method": {"name": "r²SCAN", "program": "dft", "known_error": "Its classing of a given order agreed with a second analysis for all 137 antiferromagnets in our tests, so it is as sure as the calculated order and structure."}, "notes": ["The remaining notes are on the crystal's structure and ground state.", "r²SCAN puts the magnetic metals Cr, Fe and Co too low in energy beside many of their compounds, so one that has been made can seem unstable, most of all where that element is among its competing phases.", "r²SCAN can give a metal moments that are too large, or that the real one lacks, and can choose the wrong order."], "caution": "The crystal's structure or ground state is in some doubt; see the notes after the results.", "structure": {"cell": {"a": 5.448, "b": 11.648, "c": 5.57}, "sites": [["Mg", "8j", 0.2427, 0.1661, 0], ["Co", "4a", 0, 0, 0.25], ["Ru", "4b", 0.5, 0, 0.25], ["P", "8j", 0.2373, 0.891, 0]], "relaxed_in": "r²SCAN", "starting_structure": "a calculated one from the Alexandria database"}, "values": {"is_altermagnet": false, "largest_spin_moment_within_a_sphere_μB": 0.65}, "ground_state": {"method": "r²SCAN", "program": "dft", "energy_above_hull_meV_per_atom": 81, "magnetic_order": "antiferromagnetic", "kind_of_order_is_decided_in_this_method": false}, "notes_on_the_results": {"notes": ["In the calculated order, spins are parallel out to 6.12 Å, and opposed in all of the Co–Co pairs at 6.43 Å and in all at 7.01 Å. The real crystal's pattern can be another.", "It isn't an altermagnet, since a translation takes one spin's atoms to the other's, which makes the two spins' bands the same at every k-point. None of the orders that were searched is one.", "The remaining notes are on the crystal's structure and ground state.", "The magnetic order is undecided, since the lowest states are too close to rank with confidence."]}}